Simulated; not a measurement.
{"formula": "Bi2Te3", "space_group": "R-3m", "property": "the optical frequencies, with the atoms that move in each", "method": {"name": "lattice dynamics at Γ, starting from the crystal as relaxed in LAK", "program": "VASP 6.6.1", "run_in": "LAK", "as_run": ["VASP calculated the vibrations at Γ from displacements in LAK, for the relaxed crystal."], "in_general": "The harmonic frequencies at the zone centre of the primitive cell are calculated in the ground state's own method and magnetic order, for a metal or an insulator. They leave out the longitudinal shift, anharmonicity and the rest of the zone, so they can't show that a crystal is stable. Against 15 or more crystals' measurements, r²SCAN's and HSE06's highest frequency was typically 2 or 3% off, more if soft. Our DFT code gives the force constants, or VASP the forces on displaced atoms, from which our own scripts take them. The scripts impose the crystal's symmetry and the acoustic sum rule, and find the modes."}, "notes": ["VASP calculated the vibrations at Γ from displacements in LAK, for the relaxed crystal."], "caution": "Some of these results are doubtful; see the notes after them.", "structure": {"cell": {"a": 4.536, "c": 33.02}, "sites": [["Bi", "6c", 0, 0, 0.3973], ["Te", "3a", 0, 0, 0], ["Te", "6c", 0, 0, 0.2177]], "relaxed_in": "LAK", "starting_structure": "a measured one from the Crystallography Open Database"}, "values": {"lowest_optical_vibration_at_Γ_in_cm⁻¹": 10, "highest_vibration_at_Γ_without_the_longitudinal_shift_in_cm⁻¹": 136}, "notes_on_the_results": {"notes": ["Optical vibrations at Γ in cm⁻¹, each with the element that has the largest share of its kinetic energy: 10 (×2, 58% Te), 29 (×2, 75% Bi), 55 (56% Bi), 96 (×2, 94% Te), 98 (91% Te), 99 (×2, 75% Te), 127 (61% Te), 136 (56% Te). In a polar crystal these are the transverse frequencies.", "The lowest frequency is too near zero to tell whether the crystal would distort, since for such a vibration a real one under 20 cm⁻¹ can't be told from an imaginary one.", "Each element's frequency in cm⁻¹, if one of its atoms moved in every primitive cell, all in step, with the other atoms held, as a root mean square over sites and directions: Bi 64 and Te 84. The root mean square of all the frequencies at Γ, with the three acoustic ones as zero, is 76 cm⁻¹."], "on_the_method": {"caveats": ["The lowest frequency is too near zero to tell whether the crystal would distort, since for such a vibration a real one under 20 cm⁻¹ can't be told from an imaginary one."]}}, "run_times": {"this_calculation": ["VASP, LAK forces in one displaced cell for Γ phonons, 11 runs (5 atoms): from 50 s (121 k-points) to 5.7 min (578 k-points) on 16 vCPUs, summing to 28 min."]}}